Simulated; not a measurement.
{"step": "N2O* → NO* + N*", "covered_by": "(EtCp)*, 3 in the cell, or 1.9 a nm²", "abbreviations": {"EtCp": "ethylcyclopentadienyl, C7H9"}, "face": "Ir(111)", "about": "Part of a network of reactions for the thermal atomic layer deposition of Ir on itself. The slab was cut from the crystal at rev-vdW-DF2's lattice (a = 3.859 Å), and is 11.1 Å thick, with its lowest 67% of atoms held. In rev-vdW-DF2's tests of this slab with Cl, CO and an adatom, a finer k-mesh than the energies' moved an energy of adsorption by up to 0.02 eV (1.0%), a wider cell (where the site was the same) by 0.05 eV (2.3%), and more held layers by 0.06 eV (2.9%), where the percentages are of those energies' mean size.", "method": "Plane-wave PAW DFT in our DFT code. rev-vdW-DF2 made the structures and vibrations, from starts that learned potentials proposed, and r²SCAN+rVV10, optB88-vdW and RPBE are single points on those structures. optB88-vdW is close kin to rev-vdW-DF2, so their agreement shows little. RPBE has no dispersion, so it binds large fragments too weakly, to the slab and to each other. A star marks what is adsorbed. Energies are electronic, with no zero-point energy unless they say so. PET-MAD ran with D3 dispersion. The slab is Ir150, with its lowest 100 atoms held, in a cell of 1.61 nm² by 30 Å, with a dipole correction. Its k-mesh is 2×2 shifted for structures and 3×3 shifted for energies, which are extrapolated from a Gaussian smearing of 0.2 eV. Each energy had a search for lower electronic states. rev-vdW-DF2's also tested for a magnet, and the other methods have spin only where it found one. In a bond or a structure the slab's atoms are marked (s) and the layer's (l), and z is from the slab's highest atom under the layer alone. Atoms count as bonded within 1.22 times the sum of their covalent radii plus 0.1 Å, and hollows of different stacking aren't told apart. Wavenumbers are with the slab held still, so by the reduced mass the stretch of a bond to one of its atoms is too low, by up to about half where that atom is much the lighter. The layer is held still too, so the stretch of a heavy atom's bond to one of its light atoms can be several times too low. The layer's copies are spectators, and whatever the equation names is added to them. Every structure has that same count, which stay whole on the slab but are arranged anew, and its energy is taken against the layer alone, as its own search arranged it, which needn't be the lowest way. What is added can squeeze the spectators into the rest of a small cell, which can cost more than on a wide face at this coverage. Only a metal atom that is added, bare or in a complex, may bond to spectators, and not if one of its ligands is their like. Any other bond to one counts as another species, and so as another step. Whether such a layer would form, or last at a process's temperature, isn't tested here. Each reactant and product is at its lowest found, in a cell of its own with the whole layer. But N2O* was sought by landing the free molecule, so a lower form may lie behind a barrier. A path may pass through such a form, and the values still count from the given one.", "the_layer_alone_in_rev-vdW-DF2": {"copies_by_their_bonds": {"C to 1 Ir (×5)": 3}}, "search": "The learned potential PET-MAD began 18 scans and 40 guesses with the bonds half made, tried tops in 64 further arrangements of the spectators, and refined the lowest. DFT tried 3 of its lowest paths, and a lower one may exist. Moves between sites, of the spectators too, are taken to be faster than the step.", "known_errors": ["Against 15 barriers of small molecules on Ru, Rh, Ir and NiAl, derived from measurements (three are those of functionals that match molecular beams, one of them RPBE), the mean absolute error was 0.41 eV (46% of the mean size) in rev-vdW-DF2, 0.50 (55%) in r²SCAN+rVV10, 0.35 (39%) in optB88-vdW and 0.16 (18%) in RPBE. On average rev-vdW-DF2 put the 7 from the gas 0.56 eV (77%) too low, the 5 splittings on the surface 0.29 eV (31%) too low and the 3 recombinations 0.28 eV (22%) too high. In rev-vdW-DF2, 29 differences between them of over 0.2 eV (0.87 on average) were 58% off, and 86% had the right sign. So rev-vdW-DF2 missed our pass mark (0.2 eV and 25%, with differences under 50% off and 85% right in sign). RPBE met it. Trends between faces are barely tested. No measured case had a halogen, a precursor or a large ligand, or was on Mo or a silicide.", "That check is of clean faces. Among spectators only two values were checked, water's binding among O on Ru and CO's barrier to burning among O on Rh (with 0.44 of a layer, against the measured 0.5), and the mean absolute error was 0.18 eV (20% of the mean size) in rev-vdW-DF2, 0.33 (37%) in r²SCAN+rVV10, 0.18 (21%) in optB88-vdW and 0.27 (30%) in RPBE. These are too few for a pass.", "A lower arrangement may exist. A fragment that is no step's reactant has seldom had such a start.", "Of 161 random states and tops on covered faces, a search twice as long from another seed found one lower by over 0.1 eV for 29 (18%), by 1.12 eV at most, and only a higher one for 25. It found one for 1 of the 2 that had none.", "In 14 random cases with no spin in the narrower cells, VASP's r²SCAN+rVV10 gave the saddles' heights over their two ends within 0.008 eV of this program's on average (1.0% of their mean size), and 0.04 eV at worst."], "outcome": "The top is a saddle that was converged on DFT's forces, with a negative curvature along its mode. DFT relaxations from its two sides gave the structures before and after it. Those could stop at 0.05 eV/Å, so either may be a shelf and no true minimum.", "top_above_the_reactants_eV": {"covered": {"rev-vdW-DF2": 0.62, "r²SCAN+rVV10": 0.72, "optB88-vdW": 0.65, "RPBE": 0.72, "range": "0.10 eV, 15% of their mean size (0.10 eV without RPBE)"}, "clean": {"rev-vdW-DF2": 0.31, "r²SCAN+rVV10": 0.38, "optB88-vdW": 0.37, "RPBE": 0.33}}, "top_above_the_free_molecule_eV": {"covered": {"rev-vdW-DF2": -0.23, "r²SCAN+rVV10": -0.33, "optB88-vdW": -0.25, "RPBE": 0.9, "range": "1.23 eV, 288% of their mean size (0.10 eV without RPBE)", "signs": "differ, but only by RPBE's"}, "clean": {"rev-vdW-DF2": -0.25, "r²SCAN+rVV10": -0.36, "optB88-vdW": -0.22, "RPBE": 0.59}}, "top_above_the_products_eV": {"covered": {"rev-vdW-DF2": 1.65, "r²SCAN+rVV10": 1.79, "optB88-vdW": 1.58, "RPBE": 1.54, "range": "0.25 eV, 15% of their mean size (0.21 eV without RPBE)"}, "clean": {"rev-vdW-DF2": 1.67, "r²SCAN+rVV10": 1.81, "optB88-vdW": 1.61, "RPBE": 1.5}}, "reaction_energy_eV": {"covered": {"rev-vdW-DF2": -1.03, "r²SCAN+rVV10": -1.07, "optB88-vdW": -0.93, "RPBE": -0.82, "range": "0.25 eV, 26% of their mean size (0.14 eV without RPBE)", "signs": "agree"}, "clean": {"rev-vdW-DF2": -1.36, "r²SCAN+rVV10": -1.42, "optB88-vdW": -1.24, "RPBE": -1.17}}, "rise_of_the_top_from_the_clean_face_eV": {"rev-vdW-DF2": 0.02, "r²SCAN+rVV10": 0.04, "optB88-vdW": -0.03, "RPBE": 0.31, "range": "0.34 eV, of values near zero (0.07 eV without RPBE)", "signs": "too near zero to tell"}, "entrance": "PET-MAD pressed the molecule through the layer onto the slab and lifted it off in several ways, and DFT relaxed only the highest point of the lowest one or two, with the height of its centre held and springs that keep its bonds from stretching far, which can raise it. A point whose layer then moved by over 0.8 Å is passed over, so the easiest way in may be lower. It lay 5.7 Å from the slab, and at -0.09 eV against the free molecule in rev-vdW-DF2. So no clear barrier over the gas was seen, but the potential may hide one further in.", "rates": {"about": "By transition-state theory, at kT/h over the highest in free energy of the top and the two sides, with no tunnelling, diffusion or count of equivalent paths. Where two fragments meet, a constant is per site, and is to be multiplied by both coverages. The adsorbate's atoms vibrate harmonically on a rigid slab, with imaginary modes and those under 50 cm⁻¹ raised to that, which understates the entropy of what is loosely bound. They leave out the layer's own vibrations and the entropy of its arrangements.", "°C": [200, 300, 400], "forward": {"rev-vdW-DF2_zero_point_change_to_the_top_eV": -0.04, "rev-vdW-DF2_prefactor_over_the_top_at_300_°C_per_s": "1.6e+13", "log10_rate_constant_per_s": {"rev-vdW-DF2": [7.0, 8.1, 8.9], "r²SCAN+rVV10": [5.9, 7.2, 8.2], "optB88-vdW": [6.6, 7.8, 8.7], "RPBE": [6.0, 7.3, 8.2], "range": [1.1, 0.9, 0.7], "range_without_RPBE": [1.1, 0.9, 0.7]}}, "backward": {"rev-vdW-DF2_zero_point_change_to_the_top_eV": -0.03, "rev-vdW-DF2_prefactor_over_the_top_at_300_°C_per_s": "3.0e+13", "log10_rate_constant_per_s": {"rev-vdW-DF2": [-3.9, -0.8, 1.4], "r²SCAN+rVV10": [-5.4, -2.0, 0.3], "optB88-vdW": [-3.1, -0.1, 1.9], "RPBE": [-2.6, 0.2, 2.3], "range": [2.8, 2.2, 2.0], "range_without_RPBE": [2.3, 1.9, 1.6]}}, "from_the_gas": {"about": "Of an ideal gas that is trapped at every collision, and then either leaves or takes this step, on 15 sites a nm². It assumes a free way to where the path begins, which may be a ready hole in the layer, so the real chance may be orders of magnitude lower.", "collisions_per_site_and_s_at_10_Pa": [12000.0, 11000.0, 10000.0], "log10_chance_per_collision_if_the_way_in_is_free": {"rev-vdW-DF2": [-0.7, -1.0, -1.2], "r²SCAN+rVV10": [-0.1, -0.4, -0.6], "optB88-vdW": [-0.5, -0.9, -1.1], "RPBE": [-12.6, -10.9, -9.7], "range": [12.5, 10.5, 9.1], "range_without_RPBE": [0.6, 0.6, 0.6]}}}, "in_rev-vdW-DF2": {"apart": {"N2O*": "N to 1 Ir; O to 1 Ir", "N*": "N to 3 Ir", "NO*": "N to 3 Ir"}, "along_the_path": {"before": {"eV_against_the_top_on_the_structures_mesh": -0.41, "parting_N1–N2_Å": 1.38, "bonded": "N to 2 Ir; N to 1 Ir"}, "top": {"eV_against_the_top_on_the_structures_mesh": 0.0, "parting_N1–N2_Å": 1.94, "bonded": "N to 2 Ir; N to 1 Ir"}, "after": {"eV_against_the_top_on_the_structures_mesh": -1.25, "parting_N1–N2_Å": 3.15, "bonded": "N to 3 Ir; N to 1 Ir"}}, "at_the_top": {"bonds_to_the_slab_Å": {"N1–Ir(s)": [1.97, 1.97], "N2–Ir(s)": [1.9]}, "own_bonds_Å": {"N2–O3": 1.19}, "bader_charge_e": -0.89, "bader_charges_e": {"N1": -0.61, "N2": 0.14, "O3": -0.42}, "work_function_eV": {"the_layer_alone": 3.85, "with_it": 4.08}, "wavenumbers_cm-1": "358i 57 152 282 325 387 408 562 1585", "to_the_nearest_spectators_Å": ["N1–H(l) 2.57", "N2–H(l) 2.74", "N2–H(l) 3.18"], "structure_Å": "N1 0.00 0.00 1.28; N2 1.58 -1.03 1.70; O3 1.82 -1.33 2.83; Ir(s) -0.70 -1.17 -0.14; Ir(s) 0.71 1.16 -0.15; Ir(s) 2.11 -1.27 -0.11; H(l) -0.66 2.22 2.39; H(l) 4.04 0.02 2.32; H(l) -0.86 -2.95 2.41"}}, "notes": ["Some of the clean face's values are from a cell of another width.", "In RPBE the reactant lies above the free molecule at this structure, so barriers and rates from that state mean little there."], "run_times": ["a search for a fragment's layers with the learned potential PET-MAD (262 atoms): 4,219 s on 16 vCPUs (AMD EPYC).", "anneals by molecular dynamics, and relaxations with a learned potential, and not DFT (198 atoms): 129 s on one shared H100.", "relaxations with a learned potential, and not DFT (198 atoms): 2 s on one shared H100.", "rev-vdW-DF2 relaxation of a slab in our DFT code, 5 runs (198 atoms): 288 to 540 s each on 16 vCPUs (AMD EPYC, Intel Xeon).", "a run of our DFT code that needed more memory, 2 runs (198 atoms): 354 to 375 s each on 16 vCPUs (AMD EPYC).", "rev-vdW-DF2 single point on a slab in our DFT code, with a search for lower electronic states, 3 runs (198 to 201 atoms): 705 to 1,034 s each on 32 vCPUs (AMD EPYC).", "a search for a fragment's poses with the learned potential PET-MAD (153 atoms): 1,184 s on 16 vCPUs (AMD EPYC).", "a search for a step's saddles with the learned potential PET-MAD, 2 runs (153 to 201 atoms): 1,284 to 2,517 s each on 16 vCPUs (AMD EPYC).", "a search for a fragment's poses among spectators with the learned potential PET-MAD (201 atoms): 2,062 s on 16 vCPUs (Intel Xeon).", "rev-vdW-DF2 search for a saddle and its ends in our DFT code, with the learned potential PET-MAD choosing the steps (201 atoms): 4,106 s on 16 vCPUs (Intel Xeon).", "r²SCAN+rVV10 single point on a slab in our DFT code, with a search for lower electronic states (198 atoms): 1,107 s on 16 vCPUs (AMD EPYC).", "optB88-vdW single point on a slab in our DFT code, with a search for lower electronic states (198 atoms): 340 s on 16 vCPUs (AMD EPYC).", "RPBE single point on a slab in our DFT code, with a search for lower electronic states (198 atoms): 311 s on 16 vCPUs (AMD EPYC).", "rev-vdW-DF2 single point on a slab in our DFT code, with a search for lower electronic states (198 atoms): 130 s on 16 vCPUs (AMD EPYC).", "r²SCAN+rVV10 single point on a slab in our DFT code, with a search for lower electronic states (201 atoms): 406 s on 32 vCPUs (AMD EPYC).", "optB88-vdW single point on a slab in our DFT code, with a search for lower electronic states (201 atoms): 134 s on 32 vCPUs (AMD EPYC).", "RPBE single point on a slab in our DFT code, with a search for lower electronic states (201 atoms): 102 s on 32 vCPUs (AMD EPYC).", "rev-vdW-DF2 force constants of an adsorbate by finite differences in our DFT code (201 atoms): 1,522 s on 16 vCPUs (Intel Xeon)."]}